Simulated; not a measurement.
{"formula": "Pd2Pt3Cu", "space_group": "C2/c", "property": "relaxed structure and formation energy", "method": {"name": "r²SCAN", "program": "dft", "known_error": "On alloys and other crystals with few anions or none in our tests, it missed measured formation enthalpies by 0.05 eV per atom and volumes by 1.5% on average. Its competing phases and elements may have used any of our builds. Put on one zero, their energies agreed within 0.13 meV per atom in nine of ten, but about one magnetic run in fifty ended in another state."}, "notes": ["A learned potential took the relaxation's first steps, and DFT finished it. No distortion of lower symmetry was looked for, except any that an order of spins or orbitals brings, so the crystal may be unstable against one.", "The values with spin–orbit coupling rest on a further run, with no atom moved. All the others leave it out.", "The hull is built from a list of measured and predicted phases of these elements, in the same method. Most of those were relaxed by a learned potential and then loosely by DFT, which in a few left the potential's cell as it was.", "In our tests the cohesive energies of 22 transition metals missed by 0.4 eV per atom on average, and a compound carries its elements' errors in proportion.", "The states at the Fermi level are averaged over about 0.1 eV.", "A label such as Pt1 counts that element's sites, in the structure's order.", "The formation energy is relative to fcc Pd (ferromagnetic in r²SCAN, unlike the real metal; the moments lower that metal by about 10 meV per Pd atom), fcc Pt and fcc Cu."], "values": {"formation_energy_eV_per_atom": -0.077, "energy_above_hull_meV_per_atom": 21, "cohesive_energy_eV_per_atom": 4.93, "band_gap_eV": 0.0, "states_at_fermi_level_per_eV_per_atom": 1.29, "unenhanced_sommerfeld_coefficient_mJ_per_K2_per_mol_of_atoms": 3.04, "density_g_per_cm3": 16.35, "volume_Å3_per_atom": 14.59, "magnetic_order": "none", "formation_energy_with_spin_orbit_eV_per_atom": -0.079, "band_gap_with_spin_orbit_eV": 0.0, "states_at_fermi_level_with_spin_orbit_per_eV_per_atom": 1.23, "dimensions_of_bonding": 3, "is_polar": false, "nearest_neighbours_Å": {"Pd–Cu": 2.68, "Pd–Pt": 2.68, "Pt–Pt": 2.71}, "neighbours": {"Pd": "2 Cu at 2.68 and 2.70 Å, 7 Pt at 2.68 to 2.81 Å and 3 Pd (2 at 2.74 and 1 at 2.82 Å) [cuboctahedron]", "Pt1": "2 Pd at 2.68 Å, 4 Cu (1 at 2.71, 2 at 2.73 and 1 at 2.78 Å) and 6 Pt (2 at 2.71, 2 at 2.75 and 2 at 2.80 Å) [cuboctahedron]", "Pt2": "5 Pt (1 at 2.71, 3 at 2.75 and 1 at 2.76 Å), 1 Cu at 2.72 Å and 6 Pd at 2.73 to 2.81 Å [cuboctahedron]", "Cu": "4 Pd (2 at 2.68 and 2 at 2.70 Å), 6 Pt at 2.71 to 2.78 Å and 2 Cu at 2.76 Å [cuboctahedron]"}, "lowest_mixture_of_other_formulas": [{"formula": "Pd5Pt2Cu", "space_group": "Immm", "share_of_atoms": 0.444, "formation_energy_eV_per_atom": -0.067, "structure_is_by_analogy": true}, {"formula": "Pt3Cu", "space_group": "Cmmm", "share_of_atoms": 0.333, "formation_energy_eV_per_atom": -0.141, "structure_is_from": "Alexandria"}, {"formula": "Pd2Pt5Cu", "space_group": "I4/mmm", "share_of_atoms": 0.222, "formation_energy_eV_per_atom": -0.095, "structure_is_from": "Alexandria"}], "energy_above_that_mixture_meV_per_atom": 21}, "structure": {"cell": {"a": 13.378, "b": 5.487, "c": 4.77, "beta": 90.22}, "sites": [["Pd", "8f", 0.1629, 0.1231, 0.0799], ["Pt", "4e", 0, 0.3668, 0.25], ["Pt", "8f", 0.1651, 0.3745, 0.5801], ["Cu", "4e", 0, 0.8737, 0.25]], "relaxed_in": "r²SCAN", "before_relaxation": {"source": "a calculated one from the Alexandria database", "space_group": "C2/c", "cell": {"a": 13.501, "b": 5.549, "c": 4.823, "beta": 90.31}, "sites": [["Pd", "8f", 0.1631, 0.1231, 0.0803], ["Pt", "4e", 0, 0.3677, 0.25], ["Pt", "8f", 0.1652, 0.3743, 0.5801], ["Cu", "4e", 0, 0.8731, 0.25]]}}, "notes_on_the_results": {"notes": ["Another structure of this formula, one from OQMD in space group P-3m1, lies 8 meV per atom below the crystal. That structure has a formation energy of −0.085 eV per atom and 14.6 Å³ per atom, and is listed with 6 atoms in its primitive cell. On its own mesh of k-points, that structure's gap is zero in r²SCAN.", "No lower state came from starting with parallel or opposed spins."]}, "run_times": {"relaxation_and_ground_state": ["The learned potential PET-MAD, first guess at the structure, which DFT may not use (12 atoms): 10 s on 4 vCPUs (AMD EPYC).", "r²SCAN single point, 3 runs (12 atoms): from 19 s (192 k-points, light settings) to 28 s (60 k-points, spin-polarised) on 4 vCPUs (Intel Xeon), summing to 68 s.", "r²SCAN single point, 15 runs: from 10 s to 35 s (both of those: 12 atoms, 192 k-points, spin-polarised, light settings) on 16 vCPUs, summing to 4.2 min.", "r²SCAN relaxation, 2 runs (12 atoms, 5 steps): 22 s (216 k-points) and 30 s (540 k-points) on 16 vCPUs (Intel Xeon).", "r²SCAN single point with band energies (12 atoms, 240 k-points, bands at 320 k-points): 12 s on 16 vCPUs (AMD EPYC).", "r²SCAN single point with density of states (12 atoms, 120 k-points, 960-point k-mesh for the density of states): 19 s on 16 vCPUs (AMD EPYC).", "r²SCAN+SOC single point with density of states (12 atoms, 120 k-points, 960-point k-mesh for the density of states): 1.7 min on 16 vCPUs (Intel Xeon).", "Together these used 2.0 vCPU-hours."]}}